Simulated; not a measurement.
{"formula": "GdYCr2O8", "space_group": "I-4m2", "property": "orbital make-up of the electronic states", "method": {"name": "r²SCAN+U (U = 1 eV on Cr), with Löwdin's projections of the states", "program": "our DFT code", "known_error": "In our tests on eleven compounds of Cr to Ni, VASP's U, which acts on other orbitals than our DFT code's, gave the d states 1 to 9 points more of the valence edge, in one made the lowest empty state another band's, and moved the d states' centre up by up to 0.4 eV and the anion's p down by up to 0.6 in the five where those were compared, while another choice of orbitals often changes a share by 10 to 60% of itself."}, "notes": ["Our DFT code projects the states on free atoms' orbitals, made orthogonal by Löwdin's method, and our own script averages over energy, so counts and shares are approximate.", "A shell's centre is the mean energy of the middle 80% of its filled states, over all its element's atoms, and its marks are the means around their 10% and 90% points. Its count includes its share of the bonds, so a formally empty shell has one too.", "What a shell has below the lowest energy that is counted, as in the 2s bands of N, O and F, is left out, so its count can be short.", "r²SCAN puts Gd's filled 4f states about 3 eV too high, and its empty ones too low.", "Energies are from the valence-band top, and states are counted down to −12 eV. A shell may have gaps between its marks, so its centre is a mean and needn't be a level. Weight in a distant band can pull a mark far out, and the centre too.", "The U lowers the filled states of the shell that it acts on and raises the empty ones, so these figures depend on its size.", "The shares of the highest filled and the lowest empty state are means over any states that are degenerate with them. Those within 0.3 eV can differ, since a flatter band nearby can outweigh that state.", "The rest of the states lies in shells that aren't named, such as most elements' outer s, or in no orbital, as between the atoms. Most metals' empty p shells aren't projected on, so their neighbours' counts and shares take in part of that weight.", "The d shells of Gd and Y are wide enough to take in part of the neighbours' states, so their weight in the filled states can be too high.", "These states are calculated without spin–orbit coupling, which would split Gd 4f.", "The remaining notes are on the crystal's structure and ground state.", "In our tests on oxides, the gap in r²SCAN with a U missed measured ones by 0.5 eV on average, and was about as often too wide as too narrow.", "r²SCAN+U can choose the wrong magnetic order, or give one to a crystal that really has none."], "caution": "The crystal's structure or ground state is in some doubt; see the notes after the results.", "structure": {"cell": {"a": 7.154, "c": 6.272}, "sites": [["Gd", "2a", 0, 0, 0], ["Y", "2c", 0, 0.5, 0.25], ["Cr", "2b", 0, 0, 0.5], ["Cr", "2d", 0, 0.5, 0.75], ["O", "8i", 0.184, 0, 0.6712], ["O", "8i", 0.32, 0, 0.0754]], "relaxed_in": "r²SCAN+U (U = 1 eV on Cr)", "starting_structure": "a guess, made by putting other elements into another crystal's structure, and relaxing or resizing it with learned potentials"}, "values": {"filled_shells": {"Gd 5d": {"electrons_per_atom": 1.1, "centre_eV": -4.71, "lower_mark_eV": -6.2, "upper_mark_eV": -2.6}, "Gd 4f": {"electrons_per_atom": 7.0, "centre_eV": -3.99, "lower_mark_eV": -4.5, "upper_mark_eV": -3.4}, "Y 4d": {"electrons_per_atom": 1.1, "centre_eV": -4.75, "lower_mark_eV": -6.1, "upper_mark_eV": -2.9}, "Cr 3d": {"electrons_per_atom": 3.9, "centre_eV": -5.09, "lower_mark_eV": -6.2, "upper_mark_eV": -1.4}, "O 2p": {"electrons_per_atom": 4.8, "centre_eV": -4.17, "lower_mark_eV": -6.0, "upper_mark_eV": -2.5}}, "shares_within_0.3_eV_of_the_valence_band_top_percent": {"Cr 3d": 47, "O 2p": 45, "Gd 5d": 2, "Y 4d": 1, "the rest": 5}, "shares_within_0.3_eV_of_the_conduction_band_bottom_percent": {"Cr 3d": 54, "O 2p": 38, "Y 4d": 2, "Gd 5d": 1, "the rest": 4}, "shares_of_the_highest_filled_state_percent": {"O 2p": 53, "Cr 3d": 43, "Y 4d": 1, "the rest": 3}, "shares_of_the_lowest_empty_state_percent": {"Cr 3d": 60, "O 2p": 29, "Y 4d": 2, "Gd 5d": 1, "the rest": 7}, "other_spins_edge_below_the_valence_band_top_eV": 2.19, "other_spins_edge_above_the_conduction_band_bottom_eV": 0.81, "top_and_bottom_have_opposite_spins": false}, "ground_state": {"method": "r²SCAN+U", "program": "our DFT code", "energy_above_hull_meV_per_atom": 4, "magnetic_order": "ferromagnetic"}, "notes_on_the_results": {"notes": ["The remaining notes are on the crystal's structure and ground state.", "The electrons with a U may settle in several states, and this is the lowest that a search found in this cell."]}, "run_times": {"this_property": ["Our DFT code, r²SCAN+U single point with density of states (12 atoms, 6×6×6 k-mesh, 12×12×12 k-mesh for the density of states, spin-polarised): 1.8 min on 16 vCPUs (Intel Xeon)."]}}